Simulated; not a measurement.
{"formula": "Pb4FeSb6S14", "space_group": "Pbam", "property": "the electronic and static permittivities, Born charges and optical vibrations at Γ", "method": {"name": "the dielectric response, starting from the crystal as relaxed in PBEsol", "program": "our DFT code", "run_in": "PBEsol", "as_run": ["Our DFT code calculated the response to a field and the vibrations at Γ by perturbation theory in PBEsol, for the relaxed crystal."], "by_quantity": ["birefringence: PBEsol, of the electrons alone, at long wavelengths; in size", "refractive index: PBEsol, of the electrons alone, at long wavelengths"], "in_general": "Perturbation theory gives the electronic permittivity and, except in most magnets, the Born charges. Where it can't take the ground state's functional, another stands in. Harmonic vibrations give the ions' part. Against measurements, r²SCAN's electronic permittivity was typically 5% off (HSE06's 2%), at worst 31% high or 66% low, and the top frequency 3%. Across 120 crystals, r²SCAN's static permittivity was typically 4% off below 20, and 21% above. Our DFT code gives the electrons' response and force constants. A repeat uses VASP. Our own scripts take slopes where runs give only forces or Berry phases, impose symmetry and sum rules, find the modes, and apply Gonze and Lee's formulas."}, "notes": ["Our DFT code calculated the response to a field and the vibrations at Γ by perturbation theory in PBEsol, for the relaxed crystal."], "caution": "Some of these results are doubtful; see the notes after them.", "values": {"electronic_permittivity": 20.42, "static_permittivity": null, "refractive_index": 4.519, "birefringence": 0.917, "lowest_optical_vibration_at_Γ_in_cm⁻¹": 18, "highest_vibration_at_Γ_without_the_longitudinal_shift_in_cm⁻¹": 362, "highest_vibration_at_Γ_with_the_longitudinal_shift_in_cm⁻¹": 363}, "structure": {"cell": {"a": 15.45, "b": 18.995, "c": 3.844}, "sites": [["Pb", "4g", 0.0762, 0.2587, 0], ["Pb", "4g", 0.173, 0.8634, 0], ["Fe", "2a", 0, 0, 0], ["Sb", "4h", 0.1067, 0.4503, 0.5], ["Sb", "4h", 0.132, 0.6588, 0.5], ["Sb", "4h", 0.1825, 0.0707, 0.5], ["S", "4g", 0.0011, 0.3979, 0], ["S", "4g", 0.0739, 0.0999, 0], ["S", "4g", 0.2229, 0.4942, 0], ["S", "4g", 0.2264, 0.7049, 0], ["S", "4h", 0.0533, 0.7724, 0.5], ["S", "4h", 0.0814, 0.9669, 0.5], ["S", "4h", 0.1891, 0.3391, 0.5]], "relaxed_in": "PBEsol", "starting_structure": "a measured one from the Crystallography Open Database"}, "notes_on_the_results": {"notes": ["Electronic permittivity ε∞, with the ions held: 22.82 along a, 15.22 along b and 23.22 along c, with a mean of 20.42. Well below the gap and above the vibrations, the mean gives a refractive index of 4.519, and the birefringence is 0.917. In PBEsol, whose gaps are usually too narrow, the least direct gap is only 0.31 eV, and spin–orbit coupling is left out, so the index and the figures that follow from it may be far off.", "Born charges in e, as means over directions, with their range over an element's sites: Pb +4.08 to +4.52, Fe −2.25, Sb +4.28 to +5.51, S −4.67 to −1.34.", "The static permittivity is too unsure to count as a result. It rests on a soft polar vibration, at about 32 cm⁻¹, which may need a finer k-mesh than this calculation has. As calculated, the static permittivity would be 66.3 along a, 44.1 along b and 222 along c, with a mean of 111. The polar vibrations' mean frequency, weighted by what each adds and taken over inverse squares, is only roughly 47 cm⁻¹.", "Optical vibrations at Γ, without the longitudinal shift, run from 18 to 362 cm⁻¹, and number 147. The lowest one's kinetic energy is 66% Sb and 27% Pb, and the highest one's 58% Fe and 42% S. With the field that a long polar wave brings, the highest frequency in any direction is 363 cm⁻¹."], "on_the_method": {"caveats": ["In PBEsol, whose gaps are usually too narrow, the least direct gap is only 0.31 eV, and spin–orbit coupling is left out, so the index and the figures that follow from it may be far off.", "The static permittivity is too unsure to count as a result. It rests on a soft polar vibration, at about 32 cm⁻¹, which may need a finer k-mesh than this calculation has."]}}, "run_times": {"this_calculation": ["Our DFT code, PBEsol DFPT Γ-point phonons, permittivity and Born charges with their ground state (50 atoms, 40 k-points, 160-point k-mesh for the field's response in a reduced basis): 2.7 h on 32 vCPUs (AMD EPYC).", "Our DFT code, PBEsol DFPT permittivity and Born charges with their ground state (50 atoms, 128 k-points, further k-points of its own for the field's response): 21 min on 16 vCPUs (Intel Xeon).", "Together these used 92 vCPU-hours."]}}